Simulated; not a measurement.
{"material": "amorphous Si₈₂Mg₁₈ oxide", "nominal_atomic_percent": {"Mg": 6.38, "O": 64.54, "Si": 29.08}, "how_its_cells_were_made": "The learned potential PET-MAD-S 1.6 cooled 6 melts of about 100 atoms (starting temperature 4000 to 4400 K) at 88 to 96 K/ps, with its pressure corrected to DFT's, to 45% of their starting temperature, and then to 300 K in a few ps. VASP, in r²SCAN+rVV10 without spin, then relaxed each glass's atoms and volume at 0 K. Springs kept the hot anions from pairing. So fast a quench leaves more disorder than a real glass has, and the composition may really crystallise or unmix.", "cell": "Number 5 of 6. One cell's values scatter about the glass's.", "atoms_in_the_cell": {"Mg": 7, "O": 65, "Si": 29}, "structure": {"method": "A learned potential's quench, last relaxed in r²SCAN+rVV10 by our DFT code.", "cubic_cell_side_angstrom": 11.207, "positions_angstrom": {"Mg": [[8.19, 1.03, 7.74], [10.23, 8.12, 7.24], [9.9, 10.33, 8.73], [1.15, 6.45, 4.74], [8.8, 2.57, 1.83], [4.12, 9.24, 7.39], [6.86, 3.44, 3.6]], "O": [[6.06, 7.49, 1.16], [5.98, 7.12, 3.76], [3.18, 10.54, 4.06], [6.27, 2.14, 7.48], [2.86, 5.9, 7.27], [6.87, 11.0, 6.79], [1.52, 9.03, 10.64], [8.74, 4.11, 3.08], [0.81, 1.93, 3.09], [9.98, 1.46, 8.36], [9.29, 5.52, 5.37], [11.09, 3.45, 9.71], [4.46, 0.17, 7.81], [2.84, 2.05, 7.31], [4.31, 1.99, 0.96], [1.33, 6.75, 9.18], [7.49, 2.03, 4.77], [2.01, 8.08, 4.2], [7.2, 4.32, 6.25], [0.55, 3.33, 7.34], [4.16, 8.62, 2.66], [7.04, 8.53, 5.69], [5.12, 4.04, 3.72], [5.32, 6.51, 6.26], [1.73, 2.88, 0.31], [3.32, 1.78, 3.51], [6.25, 0.26, 0.26], [8.61, 9.21, 7.61], [8.35, 6.24, 7.74], [4.43, 8.72, 5.29], [0.51, 6.93, 6.62], [8.62, 6.76, 0.9], [0.06, 5.17, 3.78], [11.18, 11.03, 1.73], [2.33, 0.31, 0.23], [5.35, 0.38, 2.76], [10.95, 9.97, 6.97], [10.61, 4.58, 0.79], [8.82, 0.14, 0.63], [9.55, 1.24, 3.25], [10.57, 8.52, 9.18], [11.13, 11.09, 10.35], [5.86, 8.91, 8.0], [1.91, 3.23, 5.16], [4.91, 0.88, 5.34], [9.04, 5.29, 10.08], [2.12, 11.09, 8.9], [9.29, 3.86, 7.67], [3.33, 5.56, 4.79], [8.03, 11.14, 9.41], [9.45, 0.65, 5.86], [2.54, 4.08, 2.79], [4.67, 4.13, 6.89], [7.65, 9.15, 11.17], [0.88, 1.0, 6.14], [0.02, 10.73, 4.32], [7.0, 6.86, 10.02], [10.41, 2.08, 0.62], [2.46, 8.51, 7.61], [3.53, 1.91, 9.75], [6.87, 2.36, 1.8], [4.13, 6.03, 2.23], [11.04, 6.98, 0.04], [6.69, 4.49, 8.79], [10.02, 3.06, 5.02]], "Si": [[9.84, 5.92, 0.18], [5.6, 0.79, 6.76], [3.86, 4.88, 3.34], [8.62, 4.98, 6.71], [2.08, 2.78, 3.62], [9.9, 4.51, 4.18], [5.08, 7.32, 2.41], [7.11, 9.32, 7.14], [10.95, 11.1, 5.89], [10.38, 0.43, 0.48], [4.22, 0.55, 3.91], [2.98, 1.82, 0.08], [5.73, 1.28, 1.44], [5.74, 7.71, 5.24], [7.36, 7.59, 0.22], [11.09, 0.6, 3.15], [7.75, 5.72, 9.18], [6.16, 3.81, 7.38], [10.51, 2.96, 8.28], [0.52, 7.84, 10.05], [1.54, 10.61, 10.35], [3.2, 1.02, 8.46], [4.04, 5.51, 6.28], [1.79, 7.08, 7.63], [7.6, 10.75, 10.89], [3.3, 8.92, 4.03], [0.17, 3.33, 0.06], [9.03, 1.79, 4.75], [1.51, 2.42, 6.47]]}}, "density": {"method": "The volume that VASP's r²SCAN+rVV10 gave after the learned potential's quench.", "known_error": "It was 4% from the measured density (root mean square) in 45 oxide glasses and dense films.", "g_per_cm3": 2.39}, "thermal_conductivity": {"method": "Calculated by the harmonic theory of Allen and Feldman, in r²SCAN+rVV10 without spin, by our plane-wave PAW DFT code. That relaxed the cell's atoms again at its volume, to 0.003 eV/Å, and found its force constants by perturbation theory, at 500 eV and Γ. They were interpolated to 4×4×4 wavevectors, with the long-ranged forces of the Born charges. A mode's diffusivity sums its couplings to the others by the heat flux, and we gave that sum's delta function a Gaussian's standard deviation of 1.5 meV, which is four spacings of the lower half of the modes. The modes have Bose–Einstein statistics, and the structure is frozen at every temperature. Anharmonicity, the long free paths of sound waves, any electrons' heat and a film's interfaces are left out.", "known_error": "It usually reads low, and it failed its check on films. For about 55 bulk oxide glasses at room temperature, it gave a median 0.8 of the measured value, and 0.65 to 1.1 for eight in ten. About a quarter of those were measured as diffusivities, which we multiplied by our own heat capacities. For 19 oxide and nitride films the median was 0.8 too, but that range was 0.5 to 1.6, and it predicted the changes between one laboratory's films no better than assuming none. In–Zn and In–Ga–Zn oxides read 0.45 to 0.75, and no oxide of Hf or Zr could be checked. Other temperatures are nearly unchecked, and the cold values can be much lower still, as Si₃N₄'s was at 100 K.", "at_300_k_w_per_m_k": 0.9, "along_x_y_and_z_at_300_k_w_per_m_k": [0.96, 0.901, 0.84], "by_temperature_w_per_m_k": {"100 K": 0.442, "150 K": 0.618, "200 K": 0.743, "250 K": 0.833, "300 K": 0.9, "400 K": 0.993, "500 K": 1.05, "600 K": 1.09}}, "dielectric_response": {"method": "Perturbation theory in r²SCAN+rVV10 by our DFT code, on a shifted 2×2×2 mesh, with the ions' part from the harmonic modes at Γ. One soft mode can dominate that part in a cell.", "known_error": "These weren't themselves checked against measurements. In 356 oxide cells both constants were a median 2% above those of a method in VASP, whose static constant erred by about 25% against measured oxides. That one was 1.6 to 1.8 times too high for five of nine films with much La or Zr, and only 0.4 to 0.6 of the four highest measured constants, those of Nb₂O₅, SrTa₂O₆, LaLuO₃ and a bismuth borate.", "electronic_dielectric_constant": 2.27, "static_dielectric_constant": 4.84, "mean_born_charges_e": {"Mg": 2.01, "O": -1.61, "Si": 3.13}}, "run_times": ["r²SCAN+rVV10 relaxation, perturbation theory with a field and Allen–Feldman sums in our DFT code (101 atoms): 380 s on 16 vCPUs (AMD EPYC)."]}